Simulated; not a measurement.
{"formula": "HgAsP", "space_group": "P-1", "property": "optical response and colour of a metal", "method": {"name": "r²SCAN+rVV10", "program": "dft", "known_error": "In our tests on 21 metals, its reflectance near 633 nm missed the measured one by 4 percentage points in the median, but by 19 to 28 in copper, TiN and AuAl₂, and in an earlier test by 38 in VN."}, "notes": ["The spectrum is that of independent particles, without local fields or spin–orbit coupling. The free electrons' damping isn't calculated, but taken as 0.1 eV. The transitions between bands are smeared by 0.1 eV, and their lifetimes, which would smooth peaks and dips, are left out.", "A reflectance is a flat surface's at normal incidence, and the colour is that of its mirror reflection in daylight. They and ε are means over polarisations. The film is free-standing and has that mean ε, and the sunlight is AM1.5G. The sphere is far smaller than the wavelength, and a value for a range is a mean over photon energy. The dip is the lowest clear local minimum from 390 to 750 nm, and its place is only rough.", "The lowest plasmon is taken as the first energy at which ε₁ rises through zero with an ε₂ under 2, or under 5 if that zero is sharp. The strongest peak of energy loss can lie far higher. Over 8 eV ε₁ often grazes zero, so the plasmon can be many eV wide, and another zero could have counted. Its energy hasn't been tested against measurement."], "caution": "The crystal's structure or ground state is in some doubt; see the notes after the results.", "values": {"unscreened_plasma_energy_of_free_electrons_eV": 4.42, "least_unscreened_plasma_energy_over_polarisations_eV": 3.55, "polarisation_of_plasmon_and_onset": "in the direction in which the crystal conducts best", "lowest_plasmon_eV": 15.37, "interband_onset_eV": null, "reflectance_percent": {"450 nm": 48, "550 nm": 42, "633 nm": 40, "650 nm": 39}, "permittivity_at_633_nm": {"ε1": 9.1, "ε2": 12}, "dip_in_reflectance": {"wavelength_nm": 720, "reflectance_percent": 37}, "interband_ε2": {"0.5 eV": 38, "0.75 eV": 19, "1 eV": 12, "1.25 eV": 9.0, "1.5 eV": 10, "2 eV": 12, "3 eV": 19, "5 eV": 8.9}, "colour_CIELAB": {"L*": 71, "a*": 0, "b*": -6, "C*": 6}, "sunlight_absorbed_by_an_opaque_piece_percent": 51, "daylight_through_a_10_nm_film_percent": 30, "width_of_hyperbolic_range_eV": 0.0, "absorption_of_a_small_sphere_in_water_um2_per_um3": {"400 to 700 nm": 11, "700 to 1350 nm": 9.3}, "mean_interband_ε2_from_800_to_2500_nm": 16}, "structure": {"cell": {"a": 4.407, "b": 4.449, "c": 7.696, "alpha": 68.12, "beta": 92.12, "gamma": 77.87}, "sites": [["Hg", "2i", 0.2312, 0.2387, -0.0104], ["As", "2i", 0.45, 0.7461, 0.6295], ["P", "2i", 0.1281, 0.66, 0.3988]], "relaxed_in": "r²SCAN+rVV10", "starting_structure": "a calculated one from the Alexandria database"}, "ground_state": {"method": "r²SCAN+rVV10", "program": "dft", "energy_above_hull_meV_per_atom": 105, "magnetic_order": "none"}, "notes_on_the_results": {"notes": ["The free electrons' plasma energy is 4.42 eV (5.3 at 50° from a, 4.3 at 33° from c and 3.5 at 37° from b). The plasmon is given for light polarised in the direction in which the crystal conducts best. That polarisation's ε₁ first rises through zero at 1.32 eV, but with an ε₂ of 11 that is too damped to count as a plasmon. The lowest zero that is sharp, or has little loss, is the plasmon at 15.37 eV.", "Up to 8 eV, the mean ε₂ of the transitions between bands has a local peak of 19 at 3.0 eV. For light polarised in the direction in which the crystal conducts best, the ε₂ of the transitions between bands is already over 1 at 0.3 eV, the lowest energy that is looked at, so no onset is given. A clear window, in which it stays under 1 just above the plasmon, is looked for only where the plasmon lies under 5 eV.", "At 633 nm, depending on the polarisation, the reflectance runs from 36 to 45%, a contrast of 9 points.", "Between 0.5 and 5 eV, a small sphere of it in water absorbs with its most prominent peak at 1.26 eV, where its cross-section for each volume is 13 μm² per μm³ and ε is −3.3 + 9.7i for the polarisation that absorbs most. By 5 eV that cross-section has risen further, to 55. The sphere's plasmon needs ε₁ near −3.5 and a small ε₂.", "From 2.82 eV to 4.01 eV, ε₁ is negative for one polarisation and positive for another, and that is the widest of several such stretches. But to count as hyperbolic it has to be larger in size than ε₂ in both, and no such range is 0.05 eV wide. Within that stretch it comes nearest at 3.45 eV, where ε is −2.1 + 13i at 32° from c and 2.8 + 18i at 36° from a.", "The remaining notes are on the crystal's structure and ground state.", "The crystal's relaxation moved far from the starting structure."]}, "run_times": {"this_property": ["r²SCAN+rVV10 single point with independent-particle optics (6 atoms, 480 k-points, 120-point k-mesh for the optics, 81 bands, k·p interpolation between the k-points): 47 s on 16 vCPUs (Intel Xeon)."]}}